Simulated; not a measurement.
{"formula": "SrBiO3", "space_group": "R3", "property": "surface energy and band edges", "of": {"face": "(1 1 -2 0)", "terminations": ["2 O, with O at 0.59 Å beneath it as cut", "O, with 2 O at 0.53 Å beneath it as cut"]}, "method": {"name": "r²SCAN on a slab, with HSE06 for the band edges that are marked so", "program": "dft", "known_error": "In our tests on ten faces, ionisation energies were on average 0.4 eV off in HSE06 and 0.8 in r²SCAN, and up to 1.1 and 1.7 too low (MgO), and seven faces' affinities 0.3 and 0.4 eV off on average, and up to 0.9 and 1.2; the surface energy is untested."}, "notes": ["The band edges are the crystal's own, and leave out the face's states in the gap, which either side may hold.", "The cut breaks 7.3 Bi–O (2.13 to 2.41 Å) and 7.3 Sr–O (2.40 to 2.64 Å) bonds per nm², for the two new faces together.", "The slab's two sides differ, so its energy and stress are their means, and any pair of numbers is in the order of the terminations.", "The slab is bare and stoichiometric. A learned potential (PET-OMat) chose its cut and starting positions, from which r²SCAN relaxed it, with its middle held. A reconstruction may have been missed.", "The remaining notes are on the crystal's structure and ground state.", "The gap in r²SCAN is typically 20 to 30% too narrow, by our tests."], "caution": "Some of these results are doubtful; see the notes after them.", "values": {"mean_surface_energy_J_per_m2": 0.72, "ionisation_energy_eV": [5.47, 5.27], "electron_affinity_eV": [3.35, 3.15], "ionisation_energy_hse06_eV": [5.93, 5.74], "electron_affinity_hse06_eV": [3.01, 2.81], "empty_surface_states_below_conduction_bottom_eV": 0.77, "mean_tensile_surface_stress_averaged_over_directions_N_per_m": 0.4, "outer_atoms_move_out_from_slab_middle_A": [{"O": {"least": -0.33, "greatest": -0.22}}, {"O": -0.49}]}, "structure": {"cell": {"a": 6.001, "c": 15.801}, "sites": [["Sr", "3a", 0, 0, 0], ["Sr", "3a", 0, 0, 0.2686], ["Bi", "3a", 0, 0, 0.4842], ["Bi", "3a", 0, 0, 0.7834], ["O", "9b", 0.0628, 0.388, 0.066], ["O", "9b", 0.068, 0.7305, 0.55]], "relaxed_in": "r²SCAN", "starting_structure": "a calculated one from the Alexandria database", "slab": {"atoms": 60, "thickness_A": 18.0, "surface_cell": {"a": 6.3, "b": 8.7, "gamma": 86.1}}}, "ground_state": {"method": "r²SCAN", "program": "dft", "energy_above_hull_meV_per_atom": 39, "magnetic_order": "none"}, "notes_on_the_results": {"notes": ["Those differ slightly, which adds to the error of any difference between the runs, and can by itself fail a check.", "Relaxing moves O atoms by up to 1.2 Å, so the values are of a face that has rearranged, and may no longer end as it was cut.", "The surface stress isn't converged with thickness: a thinner slab gives 0.0 N/m.", "The values leave out spin–orbit coupling, which takes the crystal's gap from 2.12 to 2.11 eV, and can move both band edges.", "The remaining notes are on the crystal's structure and ground state.", "The crystal lies 39 meV per atom above another structure of this formula, a measured one (COD 1008815) in space group P2_1/c."]}, "run_times": {"this_property": ["The learned potential PET-OMat, first guess at the structure, which DFT may not use (10 atoms): 11 s on 4 vCPUs (AMD EPYC).", "The learned potential PET-OMat, screening and relaxations of candidate slabs, 6 runs (at most 128 atoms): from 66 s (1 face) to 5.9 min (14 faces) on 16 vCPUs, summing to 15 min.", "r²SCAN single point, 28 runs: from 12 s (20 atoms, 64 k-points) to 14 min (120 atoms, 36 k-points, cell with vacuum) on 16 vCPUs (AMD EPYC), summing to 72 min.", "r²SCAN single point, 9 runs: from 12 s (10 atoms, 80 k-points) to 35 s (40 atoms, 4 k-points, cell with vacuum) on 4 vCPUs (AMD EPYC), summing to 2.8 min.", "r²SCAN single point, 2 runs (40 atoms, cell with vacuum): 27 s (16 k-points) and 80 s (81 k-points) on 16 vCPUs (AMD EPYC).", "r²SCAN relaxation in a fixed cell, 5 runs (cell with vacuum): from 32 s (40 atoms, 6 k-points, 7 steps) to 13 min (120 atoms, 18 k-points, 10 steps) on 16 vCPUs (AMD EPYC), summing to 21 min.", "r²SCAN single point with band energies (60 atoms, 12 k-points, bands at 20 k-points, cell with vacuum): 93 s on 16 vCPUs (AMD EPYC).", "r²SCAN single point with band energies, 2 runs (10 atoms, bands at 1 k-point): 6 s (50 k-points) and 8 s (4×4×4 k-mesh) on 4 vCPUs (AMD EPYC).", "HSE06 single point with band energies (10 atoms, 4×4×4 k-mesh, bands at 1 k-point): 19 s on 16 vCPUs (AMD EPYC).", "HSE06 single point (40 atoms, 4 k-points, cell with vacuum): 45 s on 16 vCPUs (AMD EPYC).", "Together these used 30 vCPU-hours.", "These runs were for 9 cuts of its faces together."]}}